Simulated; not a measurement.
{"formula": "BaPd5Sb2", "space_group": "Immm", "property": "optical response and colour of a metal", "method": {"name": "r²SCAN", "program": "dft", "known_error": "In our tests on 21 metals, its reflectance near 633 nm missed the measured one by 4 percentage points in the median, but by 19 to 28 in copper, TiN and AuAl₂, and in an earlier test by 38 in VN."}, "notes": ["The spectrum is that of independent particles, without local fields or spin–orbit coupling. The free electrons' damping isn't calculated, but taken as 0.1 eV. The transitions between bands are smeared by 0.1 eV, and their lifetimes, which would smooth peaks and dips, are left out.", "A reflectance is a flat surface's at normal incidence, and the colour is that of its mirror reflection in daylight. They and ε are means over polarisations. The film is free-standing and has that mean ε, and the sunlight is AM1.5G. The sphere is far smaller than the wavelength, and a value for a range is a mean over photon energy.", "The lowest plasmon is taken as the first energy at which ε₁ rises through zero with an ε₂ under 2, or under 5 if that zero is sharp. The strongest peak of energy loss can lie far higher. Over 8 eV ε₁ often grazes zero, so the plasmon can be many eV wide, and another zero could have counted. Its energy hasn't been tested against measurement."], "values": {"unscreened_plasma_energy_of_free_electrons_eV": 3.32, "least_unscreened_plasma_energy_over_polarisations_eV": 2.62, "polarisation_of_plasmon_and_onset": "along a", "lowest_plasmon_eV": 12.26, "interband_onset_eV": null, "reflectance_percent": {"450 nm": 45, "550 nm": 48, "633 nm": 51, "650 nm": 51}, "permittivity_at_633_nm": {"ε1": -2.1, "ε2": 14}, "interband_ε2": {"0.5 eV": 81, "0.75 eV": 31, "1 eV": 23, "1.25 eV": 19, "1.5 eV": 17, "2 eV": 14, "3 eV": 8.6, "5 eV": 5.5}, "plasmonic_quality_−ε1/ε2_at_633_nm": 0.14, "colour_CIELAB": {"L*": 75, "a*": 2, "b*": 4, "C*": 4}, "sunlight_absorbed_by_an_opaque_piece_percent": 44, "daylight_through_a_10_nm_film_percent": 35, "width_of_hyperbolic_range_eV": 0.0, "absorption_of_a_small_sphere_in_water_um2_per_um3": {"400 to 700 nm": 24, "700 to 1350 nm": 7.8}, "mean_interband_ε2_from_800_to_2500_nm": 28}, "structure": {"cell": {"a": 4.28, "b": 7.292, "c": 10.73}, "sites": [["Ba", "2a", 0, 0, 0], ["Pd", "2d", 0.5, 0, 0.5], ["Pd", "8l", 0, 0.1872, 0.3604], ["Sb", "4j", 0.5, 0, 0.2602]], "relaxed_in": "r²SCAN", "starting_structure": "a calculated one from the Alexandria database"}, "ground_state": {"method": "r²SCAN", "program": "dft", "energy_above_hull_meV_per_atom": 68, "magnetic_order": "none"}, "notes_on_the_results": {"notes": ["The free electrons' plasma energy is 3.32 eV (3.9 along a, 3.3 along b and 2.6 along c). The plasmon is given for light polarised along a, where the crystal conducts best. That polarisation's ε₁ first rises through zero at 3.38 eV, but with an ε₂ of 6.6 that is too damped to count as a plasmon. The lowest zero that is sharp, or has little loss, is the plasmon at 12.26 eV.", "For light polarised along a, the ε₂ of the transitions between bands is already over 1 at 0.3 eV, the lowest energy that is looked at, so no onset is given. A clear window, in which it stays under 1 just above the plasmon, is looked for only where the plasmon lies under 5 eV.", "At 633 nm, by axis, ε is −0.93 + 15i along a, −0.43 + 13i along b and −4.8 + 16i along c. Depending on the polarisation, it reflects 50% along a, 47% along b and 57% along c, a contrast of 10 points.", "The absorption of a small sphere of it in water has no strong, clear peak between 0.5 and 5 eV, but rises to 59 μm² per μm³ by 5 eV. The sphere's plasmon needs ε₁ near −3.5 and a small ε₂.", "From 6.32 eV to 7.40 eV, ε₁ is negative for one polarisation and positive for another, and that is the widest of several such stretches. But to count as hyperbolic it has to be larger in size than ε₂ in both, and no such range is 0.05 eV wide. Within that stretch it comes nearest at 6.84 eV, where ε is −0.08 + 3.8i along a, −0.37 + 4.7i along b and 0.40 + 4.1i along c."]}, "run_times": {"this_property": ["r²SCAN single point with independent-particle optics (8 atoms, 320 k-points, 80-point k-mesh for the optics, 146 bands, k·p interpolation between the k-points): 1.9 min on 4 vCPUs (AMD EPYC)."]}}